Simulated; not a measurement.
{"formula": "NaFe3(SO4)2(OH)6", "space_group": "C2", "property": "refractive index and optical absorption", "method": {"name": "r²SCAN+U by independent particles, moved to HSE06's gap, without excitons, local fields, phonons or spin–orbit coupling", "program": "dft", "known_error": "We have no test on magnets, and in our tests on 54 other crystals with direct gaps over 1.2 eV, it missed the refractive index measured below the gap by 3% on average."}, "notes": ["In a magnet one shift for all transitions is crude, and those within an ion's own shell, which colour many such crystals, are missing.", "The onsets share the error of HSE06's gap. In our tests on 44 magnetic insulators of 3d metals, HSE06 missed the measured gap, mostly an edge of absorption, by 0.7 eV on average, and was usually too wide.", "The remaining notes are on the crystal's structure and ground state.", "In our tests on oxides, the gap in r²SCAN with a U missed measured ones by 0.5 eV on average, and was about as often too wide as too narrow.", "r²SCAN+U can choose the wrong magnetic order, or give one to a crystal that really has none."], "caution": "The crystal's structure or ground state is in some doubt; see the notes after the results.", "structure": {"cell": {"a": 11.782, "b": 7.344, "c": 6.936, "beta": 121.2}, "sites": [["Na", "2a", 0, 0, 0], ["Fe", "2b", 0, 0.9812, 0.5], ["Fe", "4c", 0.249, 0.7322, 0.9998], ["H", "4c", 0.012, 0.688, 0.6936], ["H", "4c", 0.0126, 0.2781, 0.6919], ["H", "4c", 0.1931, 0.4824, 0.7183], ["S", "4c", 0.1868, 0.4819, 0.3141], ["O", "4c", 0.069, 0.1704, 0.7434], ["O", "4c", 0.07, 0.7944, 0.7421], ["O", "4c", 0.098, 0.4828, 0.4036], ["O", "4c", 0.1613, 0.3165, 0.1744], ["O", "4c", 0.1615, 0.6471, 0.1742], ["O", "4c", 0.1734, 0.9818, 0.4955], ["O", "4c", 0.2426, 0.4826, 0.8827]], "relaxed_in": "r²SCAN+U (U = 2.5 eV on Fe)", "starting_structure": "a measured one from the Crystallography Open Database"}, "values": {"refractive_index_at_long_wavelengths": 1.76, "electronic_permittivity": 3.09, "refractive_index_at_589_nm": 1.8, "refractive_index_at_589_nm_by_polarisation": {"at 21° from a": 1.75, "at 52° from c": 1.82, "along b": 1.83}, "birefringence_at_long_wavelengths": 0.062, "birefringence_at_589_nm": 0.079, "abbe_number": 22, "onset_of_direct_absorption_at_1_per_μm_eV": 3.69, "onset_above_band_gap_eV": 0.05, "onset_of_direct_absorption_at_10_per_μm_eV": 4.35, "direct_absorption_at_589_nm_per_μm": 0, "efficiency_of_an_ideal_solar_cell_0.5_μm_thick_by_direct_absorption_percent": 0.6}, "measured": ["Measured on NaFe3(SO4)2(OH)6 (natrojarosite, R-3m): refractive index 1.83 (single crystal, at 589 nm, in the basal plane).", "Measured on NaFe3(SO4)2(OH)6 (natrojarosite, R-3m): refractive index 1.832 (at 589 nm, in the basal plane)."], "ground_state": {"method": "r²SCAN+U", "program": "dft", "energy_above_hull_meV_per_atom": 0, "magnetic_order": "antiferromagnetic"}, "notes_on_the_results": {"notes": ["Every transition is moved up by 1.08 eV, which makes the least direct gap 3.68 eV, as in HSE06. The band gap in HSE06 is 3.63 eV, and without phonons nothing is absorbed between the two.", "The transition across r²SCAN+U's least direct gap is weak: its Kane energy 2|p|²/m is 0.04 eV, as a mean over polarisations. That is summed over the 2 transitions within about 0.03 eV of the lowest. No transition at that point up to 3.0 eV higher has a mean Kane energy of 1 eV.", "Some polarisation reaches 1 per μm at 3.68 eV, and at 4.21 eV all of them do, a spread of 0.54 eV. The first polarisation lies at 49° from c and the last at 26° from a, 82° apart.", "Up to 11 eV, the mean ε₂, smoothed, has peaks of 2.3 at 5.2 eV, 1.9 at 5.8 eV and 1.2 at 7.2 eV.", "The remaining notes are on the crystal's structure and ground state.", "The crystal's relaxation began in space group R-3m with 26 atoms in the primitive cell, and didn't keep that symmetry.", "In rougher runs, whose k-points may differ, another magnetic order has nearly the lowest one's energy, and a gap in r²SCAN+U that is about 0.3 eV narrower.", "A non-collinear magnetic order, of which none was calculated, is likely to be lower."]}, "run_times": {"this_property": ["HSE06 single point with band energies (52 atoms, 18 k-points, bands at 7 k-points, spin-polarised): 90 s on 32 vCPUs (AMD EPYC).", "r²SCAN+U single point with independent-particle optics, 2 runs (52 atoms, 108 k-points, spin-polarised): 4.0 min (1 k-point for the optics, 103 empty bands) and 1.9 h (155 empty bands) on 16 vCPUs (AMD EPYC).", "Together these used 32 vCPU-hours."]}}